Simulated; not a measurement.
{"film": "amorphous GeSe₂", "guest": "Y", "charge": "+1", "method": "Plane-wave PAW DFT in our DFT code, at Γ, in fixed periodic cells with one added atom of the guest. Many starts were proposed by a learned potential, and r²SCAN found every structure here, with a cutoff of 330 eV, coarse grids and a held total spin. Energies are single points at those structures, with a free spin and the program's search for lower electronic states, in r²SCAN, r²SCAN+rVV10 and PBEsol at 570 eV, and in HSE06 and DD-PBE0 at 510 eV. (The cutoffs are smooth, and the program's warnings quote their upper ends, 10% higher.) Another method may prefer another site, spin or path than r²SCAN's. DD-PBE0 is PBE0 with 1/ε∞ of exact exchange, here 0.18. A full shell with a wide gap was tested for a magnetic state only in r²SCAN. There is no spin–orbit coupling, and no thermal or zero-point term. A cell's highest filled and lowest empty Kohn–Sham levels are given where they lie at the guest, shifted for its images, which can put them outside the gap.", "cells": "The film is modelled by 6 periodic cells, with no surface, which were chosen from 10 for a low energy and a wide gap. First a learned NEP potential quenched them from the melt at a median rate of about 0.5 K/ps under 0.3 GPa, and the learned PET-MAD-S 1.6 annealed those. r²SCAN, in an earlier build of our DFT code, then aged each by keeping whichever of over 100 local disturbances lowered it, and r²SCAN+rVV10 relaxed it to zero stress. This record uses 3 of them. ", "check_against_measurements": "This film and charge haven't been checked. In the method's main check, which it missed, singly charged ions' barriers in SiO₂ and As₂Se₃ were about a quarter too low. Six looser comparisons were from 56% too low to 31% too high, and four disputed or doubtful measurements were missed by factors of 2 to 9.", "known_errors": "Cells' barriers scatter by a median 21% of their mean. A missed chain leaves a barrier too high, and a missed site too low. Searched twice as hard from another seed, 11 barriers under 2.8 eV moved by a mean of 7% (37% at worst). Higher ones are usually too high: 11 moved by a mean of 12% (39% at worst), mostly downwards. The RPA, at r²SCAN's structures, differed from 113 full shells' barriers by a mean of 4%, and VASP's r²SCAN from 14 barriers by 1%. In cells four times as large, 9 barriers at charge +1 moved by a mean of 1.4%, and 3 other saddles weren't found again. Real films have rarer and deeper traps, and other defects, than a few small cells do.", "film_alone": {"atoms_in_a_cell": {"Ge": 34, "Se": 68}, "density_g_per_cm3": 4.15, "r²SCAN_permittivity_at_Γ_as_a_median_of_three_cells": {"static": 7.86, "optical": 5.7}, "flaws_summed_over_these_cells": {"Ge with 2 bonds": 5, "Ge with 3 bonds": 3, "Se with 3 bonds": 4, "Se with 1 bonds": 1}}, "definitions": "A cell's barrier is the highest top on the lowest chain of hops found that takes the guest from its lowest site to a site at least 10 Å away, and counts from the lowest site. The search, in r²SCAN, pulled the guest from the low sites in many directions, ran elastic bands between some of them, converged the saddles that mattered, and relaxed to both sides of each. The other methods were run only at the first site and r²SCAN's one or two highest tops, so they can miss their own highest. It's that atom's own barrier, with no field and no other defect. The charge is the whole cell's, and the barrier has no correction for its images. The film's strain energy is that of its atoms as they stand, with the guest taken away, over the untouched film. Its lasting change compares the last site with the first, each emptied and relaxed. Two of the film's atoms count as bonded up to 0.33 Å over their covalent radii's sum, unless both are Si, Ge, B or P and they share two or more N, O or C neighbours. A bond is listed as broken or made only if their distance also changes by over 0.5 Å, and a metal's contacts with metals, Si or Ge aren't listed.", "this_charge's_mean_energy_over_the_stablest_at_mid-gap_eV": {"r²SCAN": 0.0, "HSE06": 0.0}, "mean_barrier_eV": {"r²SCAN": 2.47, "r²SCAN+rVV10": 2.46, "PBEsol": 2.19, "HSE06": 2.63, "DD-PBE0": 2.54}, "methods_spread_percent_of_r²SCAN's": 18, "methods_agree_on_the_cells'_order": false, "rates": {"about": "log₁₀ of the rate a second of such a move, from each method's mean barrier, with an assumed prefactor of 10¹³ a second, no field, and the film and the charge unchanged. An error of 0.2 eV is 1.5 powers of ten at 400 °C.", "100 °C": {"r²SCAN": -20.4, "r²SCAN+rVV10": -20.2, "PBEsol": -16.6, "HSE06": -22.5, "DD-PBE0": -21.3, "r²SCAN's_slowest_and_fastest_cells": [-22.3, -19.1]}, "400 °C": {"r²SCAN": -5.5, "r²SCAN+rVV10": -5.4, "PBEsol": -3.4, "HSE06": -6.7, "DD-PBE0": -6.0, "r²SCAN's_slowest_and_fastest_cells": [-6.6, -4.8]}}, "by_cell": {"cell 1": {"search": "95 pulls and 3 bands met 113 sites and 14 converged saddles, in 7,074 force calls, of which the last 5,077 gained little or nothing.", "barrier_eV": {"r²SCAN": 2.61, "r²SCAN+rVV10": 2.6, "PBEsol": 2.06, "HSE06": 2.7, "DD-PBE0": 2.61}, "r²SCAN": {"lowest_site": {"film's_bonds_changed": {"broken": {"Ge–Se": 1}}, "neighbours_Å": "Se 2.74, Se 2.85, Se 2.91, Se 2.94, Se 2.95, Ge 3.19, Se 3.33, Se 3.55", "guest's_Bader_charge_e": 1.91, "cell's_moment_μB": 0, "film's_strain_energy_eV": 1.84, "atoms_within_3.6_Å_of_the_guest_xyz": "Se 1.65 -0.83 -2.02; Se 0.47 2.62 -1.01; Se -1.96 -0.08 -2.15; Se -0.18 1.45 2.55; Se -0.17 -2.95 -0.07; Ge 1.71 -2.17 1.58; Se -2.96 -0.56 1.40; Se 3.09 1.60 0.70; Ge -0.29 3.39 1.07"}, "highest_top": {"distance_from_the_lowest_site_Å": 7.4, "film's_bonds_changed_since_then": "none", "neighbours_Å": "Se 2.92, Se 2.95, Se 2.96, Se 2.97, Se 3.07, Se 3.18, Ge 3.30, Ge 3.54, Se 3.65", "guest's_Bader_charge_e": 1.96, "cell's_moment_μB": 0, "film's_strain_energy_eV": 2.69, "atoms_within_3.6_Å_of_the_guest_xyz": "Se 1.50 2.15 1.28; Se 2.33 -1.64 0.78; Se 0.26 -2.19 -1.97; Se -2.74 -1.08 0.40; Se 2.13 0.59 -2.14; Se -1.33 0.21 2.88; Ge -0.71 2.38 2.18; Ge -0.81 2.68 -2.16"}, "hops": [{"top_eV": 1.26, "neighbours_at_the_top_Å": "Se 2.72, Se 2.75, Se 2.86, Se 2.91, Se 3.05, Se 3.10", "next_site_eV": 0.95, "neighbours_there_Å": "Se 2.73, Se 2.79, Se 2.81, Se 2.89, Se 3.02, Se 3.24, Se 3.39", "guest_moves_Å": 4.3, "film's_largest_move_Å": 2.4, "lesser_sites_passed": 4}, {"top_eV": 1.14, "top_is": "the highest point of a pull or a band, as no saddle converged", "neighbours_at_the_top_Å": "Se 2.71, Se 2.75, Se 2.85, Se 2.86, Se 3.18, Se 3.30, Se 3.56", "next_site_eV": 0.89, "neighbours_there_Å": "Se 2.71, Se 2.83, Se 2.86, Se 2.89, Se 3.01, Se 3.08, Se 3.12", "guest_moves_Å": 2.2, "film's_largest_move_Å": 1.4}, {"top_eV": 2.25, "neighbours_at_the_top_Å": "Se 2.71, Se 2.73, Se 2.84, Se 2.93, Se 3.17, Se 3.42", "next_site_eV": 1.94, "neighbours_there_Å": "Se 2.80, Se 2.84, Se 2.84, Se 3.01, Se 3.04, Se 3.05, Se 3.06", "guest_moves_Å": 5.1, "film's_largest_move_Å": 2.8, "lesser_sites_passed": 1}, {"top_eV": 2.61, "neighbours_at_the_top_Å": "Se 2.92, Se 2.95, Se 2.96, Se 2.97, Se 3.07, Se 3.18, Ge 3.30, Ge 3.54, Se 3.65", "next_site_eV": 1.11, "neighbours_there_Å": "Se 2.93, Se 2.94, Ge 2.95, Se 3.01, Se 3.02, Se 3.05, Se 3.12, Se 3.23", "guest_moves_Å": 2.8, "film's_largest_move_Å": 2.2, "lesser_sites_passed": 1}, {"top_eV": 1.51, "neighbours_at_the_top_Å": "Se 2.86, Ge 2.87, Se 2.95, Se 3.00, Se 3.02, Se 3.10, Se 3.44, Se 3.67", "next_site_eV": 1.29, "neighbours_there_Å": "Se 2.84, Se 2.86, Ge 2.88, Se 3.00, Se 3.04, Se 3.06, Se 3.06, Ge 3.36", "guest_moves_Å": 1.9, "film's_largest_move_Å": 1.4, "lesser_sites_passed": 1}, {"top_eV": 1.49, "neighbours_at_the_top_Å": "Se 2.80, Se 2.91, Ge 2.91, Se 3.02, Se 3.06, Se 3.17, Se 3.18, Ge 3.49, Se 3.58", "next_site_eV": 1.46, "neighbours_there_Å": "Se 2.80, Se 2.93, Ge 2.94, Se 3.03, Se 3.08, Se 3.18, Se 3.29, Se 3.31", "guest_moves_Å": 0.6, "film's_largest_move_Å": 1.3}], "film's_bonds_changed_at_the_end": {"broken": {"Ge–Se": 2}, "made": {"Ge–Se": 1, "Se–Se": 1}}, "lasting_change_in_the_film_eV": 0.0}}, "cell 2": {"search": "10 paths that a learned potential proposed, 122 pulls (33 of them drawing together atoms of the film that had lost a bond) and 8 bands met 144 sites and 34 converged saddles, in 11,586 force calls, of which the last 3,709 gained little or nothing.", "barrier_eV": {"r²SCAN": 2.43, "r²SCAN+rVV10": 2.44, "PBEsol": 2.3, "HSE06": 2.64, "DD-PBE0": 2.56}, "r²SCAN": {"lowest_site": {"film's_bonds_changed": {"broken": {"Ge–Se": 1}}, "neighbours_Å": "Se 2.75, Se 2.85, Se 2.91, Se 2.92, Se 2.95, Se 3.08", "guest's_Bader_charge_e": 1.94, "cell's_moment_μB": 0, "film's_strain_energy_eV": 2.59, "atoms_within_3.6_Å_of_the_guest_xyz": "Se 1.84 -1.99 -0.43; Se -2.14 -1.76 -0.64; Se 0.32 0.30 -2.88; Se 0.08 -0.79 2.81; Se 0.55 2.66 1.17; Se -2.11 1.71 -1.46; Ge 1.49 -1.75 -2.68; Ge -2.11 -0.42 -2.84"}, "highest_top": {"distance_from_the_lowest_site_Å": 4.7, "film's_bonds_changed_since_then": {"broken": {"Ge–Se": 2}, "made": {"Ge–Se": 1}}, "neighbours_Å": "Se 2.71, Se 2.79, Se 2.83, Se 2.83, Se 3.04, Se 3.44", "guest's_Bader_charge_e": 1.93, "cell's_moment_μB": 0.0, "guest's_Hirshfeld_moment_μB": 0.01, "film's_strain_energy_eV": 4.32, "atoms_within_3.6_Å_of_the_guest_xyz": "Se -2.50 0.08 1.05; Se 0.17 -2.63 0.90; Se 0.36 2.80 -0.22; Se -0.26 -1.49 -2.39; Se 2.13 0.10 2.16; Ge -2.18 -2.23 1.08; Se 2.95 0.20 -1.76"}, "hops": [{"top_eV": 1.75, "neighbours_at_the_top_Å": "Se 2.85, Se 2.86, Se 2.98, Se 3.01, Se 3.04, Se 3.05, Se 3.08", "next_site_eV": 0.68, "neighbours_there_Å": "Se 2.85, Se 2.86, Se 2.91, Se 2.93, Se 3.12, Ge 3.17, Se 3.19, Se 3.32", "guest_moves_Å": 4.3, "film's_largest_move_Å": 1.8, "lesser_sites_passed": 4}, {"top_eV": 1.62, "neighbours_at_the_top_Å": "Se 2.85, Se 2.90, Se 2.92, Se 2.94, Se 3.06, Se 3.08, Se 3.37, Ge 3.45, Se 3.69", "next_site_eV": 1.11, "neighbours_there_Å": "Se 2.84, Se 2.85, Se 2.89, Se 2.95, Se 3.10, Ge 3.30, Se 3.35, Se 3.36, Se 3.42", "guest_moves_Å": 0.8, "film's_largest_move_Å": 1.4}, {"top_eV": 2.43, "neighbours_at_the_top_Å": "Se 2.71, Se 2.79, Se 2.83, Se 2.83, Se 3.04, Se 3.44", "next_site_eV": 0.36, "neighbours_there_Å": "Se 2.74, Se 2.86, Se 2.88, Se 2.93, Se 2.99, Se 3.16", "guest_moves_Å": 2.5, "film's_largest_move_Å": 2.5, "lesser_sites_passed": 3}, {"top_eV": 1.71, "neighbours_at_the_top_Å": "Se 2.77, Se 2.78, Se 2.87, Se 2.90, Se 3.13, Se 3.18, Se 3.49", "next_site_eV": 0.22, "neighbours_there_Å": "Se 2.87, Se 2.87, Se 2.89, Se 2.93, Se 2.98, Se 3.03, Se 3.07, Ge 3.32, Ge 3.57", "guest_moves_Å": 3.0, "film's_largest_move_Å": 2.2, "lesser_sites_passed": 2}, {"top_eV": 2.34, "neighbours_at_the_top_Å": "Se 2.77, Se 2.90, Se 2.94, Se 2.96, Se 3.09", "next_site_eV": 1.49, "neighbours_there_Å": "Se 2.85, Se 2.89, Se 2.92, Se 2.94, Se 3.07, Se 3.11, Se 3.27", "guest_moves_Å": 8.4, "film's_largest_move_Å": 0.5, "lesser_sites_passed": 4}, {"top_eV": 1.84, "neighbours_at_the_top_Å": "Se 2.83, Se 2.93, Se 2.94, Se 2.98, Se 3.08, Se 3.14, Ge 3.16, Se 3.48", "next_site_eV": 0.89, "neighbours_there_Å": "Se 2.78, Se 2.85, Se 2.93, Se 2.96, Se 3.02, Se 3.08, Se 3.32", "guest_moves_Å": 1.5, "film's_largest_move_Å": 2.0, "lesser_sites_passed": 1}], "film's_bonds_changed_at_the_end": {"broken": {"Ge–Se": 2}, "made": {"Ge–Se": 2}}, "lasting_change_in_the_film_eV": 0.27}}, "cell 3": {"search": "6 paths that a learned potential proposed, 120 pulls and 12 bands met 122 sites and 29 converged saddles, in 9,980 force calls, of which the last 4,178 gained little or nothing.", "barrier_eV": {"r²SCAN": 2.38, "r²SCAN+rVV10": 2.35, "PBEsol": 2.22, "HSE06": 2.56, "DD-PBE0": 2.43}, "r²SCAN": {"lowest_site": {"film's_bonds_changed": {"broken": {"Se–Se": 1}}, "neighbours_Å": "Se 2.76, Se 2.79, Se 2.80, Se 2.95, Se 3.10, Se 3.10", "guest's_Bader_charge_e": 1.94, "cell's_moment_μB": 0, "film's_strain_energy_eV": 2.38, "atoms_within_3.6_Å_of_the_guest_xyz": "Se -1.06 0.28 2.53; Se -2.33 -0.91 -1.23; Se 2.02 1.50 -1.23; Se 1.29 -2.33 -1.27; Se 2.07 -0.33 2.28; Se -1.45 2.70 -0.49; Ge -0.99 -2.55 -2.10; Ge 3.32 0.85 0.52; Ge -1.78 2.34 1.89"}, "highest_top": {"distance_from_the_lowest_site_Å": 9.6, "film's_bonds_changed_since_then": {"broken": {"Ge–Se": 3}, "made": {"Ge–Se": 2, "Se–Se": 1}}, "neighbours_Å": "Se 2.72, Se 2.76, Se 2.84, Ge 2.97, Se 2.98", "guest's_Bader_charge_e": 1.95, "cell's_moment_μB": 0, "film's_strain_energy_eV": 2.96, "atoms_within_3.6_Å_of_the_guest_xyz": "Se -2.68 -0.49 0.07; Se 1.30 2.44 -0.08; Se 1.34 -1.58 -1.93; Ge -0.76 2.44 1.51; Se 2.00 -1.39 1.72"}, "hops": [{"top_eV": 1.72, "neighbours_at_the_top_Å": "Se 2.66, Se 2.71, Se 2.94, Se 2.96, Ge 3.15, Ge 3.40, Se 3.55", "next_site_eV": 1.34, "neighbours_there_Å": "Se 2.76, Se 2.76, Se 3.08, Se 3.15, Se 3.20, Se 3.23, Se 3.41", "guest_moves_Å": 4.1, "film's_largest_move_Å": 0.9, "lesser_sites_passed": 1}, {"top_eV": 1.8, "neighbours_at_the_top_Å": "Se 2.88, Se 2.90, Se 2.94, Se 3.06, Se 3.07, Se 3.07, Se 3.13", "next_site_eV": 1.13, "neighbours_there_Å": "Se 2.79, Se 2.95, Se 3.04, Se 3.04, Se 3.08, Se 3.08, Se 3.15, Se 3.42", "guest_moves_Å": 0.9, "film's_largest_move_Å": 1.6, "lesser_sites_passed": 2}, {"top_eV": 1.48, "neighbours_at_the_top_Å": "Se 2.72, Se 2.85, Se 2.98, Se 2.99, Se 3.05, Se 3.29, Se 3.66", "next_site_eV": 1.01, "neighbours_there_Å": "Se 2.69, Se 2.77, Se 2.83, Se 2.93, Se 3.18, Se 3.19", "guest_moves_Å": 3.2, "film's_largest_move_Å": 1.1, "lesser_sites_passed": 4}, {"top_eV": 2.14, "neighbours_at_the_top_Å": "Se 2.73, Se 2.95, Se 3.00, Se 3.01, Se 3.09, Se 3.12", "next_site_eV": 1.29, "neighbours_there_Å": "Se 2.79, Se 2.93, Ge 3.01, Se 3.02, Se 3.02, Se 3.05, Ge 3.32, Se 3.36, Se 3.41", "guest_moves_Å": 2.8, "film's_largest_move_Å": 2.1, "lesser_sites_passed": 2}, {"top_eV": 2.09, "neighbours_at_the_top_Å": "Se 2.75, Se 2.96, Se 2.98, Se 3.06, Se 3.14, Se 3.15, Se 3.24", "next_site_eV": 0.61, "neighbours_there_Å": "Se 2.79, Se 2.81, Se 2.91, Se 2.96, Se 2.98, Se 3.20", "guest_moves_Å": 0.5, "film's_largest_move_Å": 1.9, "lesser_sites_passed": 1}, {"top_eV": 2.38, "neighbours_at_the_top_Å": "Se 2.72, Se 2.76, Se 2.84, Ge 2.97, Se 2.98", "next_site_eV": 1.71, "neighbours_there_Å": "Se 2.76, Se 2.79, Se 2.85, Ge 2.90, Se 2.98, Se 3.09", "guest_moves_Å": 3.2, "film's_largest_move_Å": 1.1}], "film's_bonds_changed_at_the_end": {"broken": {"Ge–Se": 4}, "made": {"Ge–Se": 3, "Se–Se": 1}}, "lasting_change_in_the_film_eV": 0.66}}}, "doubts": ["Some of these results are doubtful; see the notes after them."], "notes_on_the_results": {"doubts": ["At the lowest site in cell 1, the guest binds to or undoes a flaw of the cell's own (Ge with 2 bonds, Ge with 3 bonds), which may hold some of the charge, and may be rarer in a real film.", "In cell 1 the guest leaves the film damaged, so a lower way probably exists, which may be a collective one.", "At the highest top in cell 2, in r²SCAN, r²SCAN+rVV10, PBEsol, HSE06 and DD-PBE0, a hole lies in the film, or in a new bond between its anions.", "At the highest top in cell 2, the state in r²SCAN, r²SCAN+rVV10, HSE06 and DD-PBE0 has opposite spins on different atoms, but the structure was found without spin.", "At the highest top in cell 2, the program questions the state or energy in HSE06 and DD-PBE0 (gap_may_close).", "At the highest top in cell 2, the program questions the state or energy in DD-PBE0 (unconfirmed_state).", "At the lowest site in cell 3, the guest binds to or undoes a flaw of the cell's own (Se with 1 bonds), which may hold some of the charge, and may be rarer in a real film.", "In cell 3 the guest leaves the film damaged, so a lower way probably exists, which may be a collective one."]}, "run_times": ["further relaxations at one charge, in r²SCAN at the searches' cutoff, in our DFT code, 3 runs (103 atoms): 136 to 141 s each on one H100.", "a stretch of the search for hops, in r²SCAN at the searches' cutoff, in our DFT code, 5 runs (103 atoms): 390 to 890 s each on one H100.", "bands that could complete a lower chain, in r²SCAN at the searches' cutoff, in our DFT code, 2 runs (103 atoms): 22 to 73 s each on one H100.", "single points in r²SCAN, with the search for lower states, in our DFT code, 12 runs (102 to 103 atoms): 378 to 8,138 s each on 8 vCPUs (AMD EPYC 9755).", "single points in r²SCAN, then r²SCAN+rVV10, then PBEsol, with the search for lower states, in our DFT code, 7 runs (103 atoms): 567 to 2,743 s each on 8 vCPUs (AMD EPYC 9755).", "single points in HSE06, then DD-PBE0, with the search for lower states, in our DFT code, 7 runs (103 atoms): 49 to 125 s each on one H100.", "relaxations of the film with the guest taken out, in r²SCAN at the searches' cutoff, in our DFT code, 3 runs (102 atoms): 941 to 1,468 s each on 4 vCPUs (AMD EPYC 9755).", "searches for saddles and their ends with a learned potential, and not DFT, 4 runs (103 atoms): 328 to 727 s each on one shared H100.", "saddles from proposed paths, in r²SCAN at the searches' cutoff, in our DFT code, 2 runs (103 atoms): 297 to 358 s each on one H100."]}